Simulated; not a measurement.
{"film": "amorphous sp²-bonded BN", "gas": "Xe", "method": "Plane-wave PAW DFT in VASP 6.6.1, at Γ, in fixed periodic cells with one neutral molecule or atom of the gas. The learned potential PET-MAD-S 1.6, with D3, proposed the sites and paths, and chose the optimiser's steps. Any structure here was then relaxed on r²SCAN+rVV10's own forces, with a cutoff of 400 eV and VASP's standard PAW datasets for most non-metals. Those settings also gave the vibrations, and leave multiple bonds such as N₂'s about 1% too long. Energies are single points at those structures, with more accurate datasets and a cutoff of 600 eV, in r²SCAN+rVV10, rev-vdW-DF2, PBE0-D3(BJ) and r²SCAN. The last lacks long-range dispersion, and any of them may prefer another site or path than the first's. Spin is assumed to be absent. Energies have no zero-point or thermal term, unless they say so.", "cells": "The film is modelled by 5 periodic cells, with no surface, which were chosen from 12 for a low energy and a wide gap. Each was built from chosen groups, with no dangling bond, by Wooten, Winer and Weaire's bond switching on our own rough springs, at a chosen 2.1 g/cm³, so its chemistry is assumed, and a deposited film has more defects. The learned potential PET-MAD-S 1.6 then relaxed each, with or without a brief anneal, and kept whichever of 20 or more local disturbances lowered it, and r²SCAN+rVV10 relaxed it to zero stress. This case tried 5 of them, with their atoms relaxed again in VASP.", "check_against_measurements": "This case has no verdict of its own. r²SCAN+rVV10's medians, with zero-point energy, were compared with measurements by marks that were set beforehand. Plain, melt-quenched amorphous SiO₂ passes, against silica glass. For He, Ne, H₂, O₂, Ar and N₂ the barriers to diffusion are off by 0.11 eV (14%) on average, and the permeabilities, at 200 to 1,000 °C, by a factor of 5. With Kr too, the permeabilities' activation energies are off by 0.16 eV (19%). Ar's barriers are too high, and O₂'s and N₂'s too low. SiO₂ of ordinary density that was built by bond switching is too open: its permeabilities are about 30 times too high, and their activation energies just miss their mark of 25%. A looser set of four barriers to diffusion, whose real films may differ from these cells, is off by 44%, and misses its mark of 35%. He's in amorphous ZrSiO₄ is within 1%, and water's is too low by under 10% in SiO₂ and by about a quarter in porous SiCOH, but H₂'s in hydrogenated carbon is six times too high. Against membranes that probably have pores or defects, with no mark, the activation energies of He and H₂ in SiC:H are six to eight times too high, and in the most methylated SiCOH, He's is about 20% too high and CO₂'s a third of the measured one. So a deposited film may pass a gas far more easily than these cells do.", "known_errors": "These are of the barrier to permeation in r²SCAN+rVV10, with percentages of the values' mean size. A case's cells scatter by 0.42 eV (37%) on average, as a standard deviation, so a median of five is itself rough. In cells of 22 films, nearly all of light elements, eight k-points or single points in a second code (our DFT code) each moved it by under 0.01 eV (under 1%) on average. Relaxing at the final settings moved it by 0.02 eV (1%), mostly through one cell that fell by a fifth. In the learned potential, eight copies of the cell with one molecule lowered it by 0.04 eV (3%) on average, and by up to 0.12 eV, in the 20 that converged. A harder search from another seed gave the same value, to 0.03 eV, in 24 of 28 cells, a lower one in two, a higher one in one, and no path in one. ", "film_alone": {"atoms_in_a_cell": {"B": 66, "N": 66}, "density_g_per_cm3": 2.12, "median_gap_at_Γ_eV": {"r²SCAN+rVV10": 2.46, "rev-vdW-DF2": 1.95, "PBE0-D3(BJ)": 4.1, "r²SCAN": 2.49}}, "definitions": "A cell's path is the lowest that was found on which the gas can go on without end, in any one direction, through the periodic film. A window is a narrow place between two voids, and a top is a maximum of the energy along a path. The barrier to permeation is the highest top's energy minus the free gas's, and is negative where the whole path lies below that. The barrier to diffusion is that top's energy minus the cell's lowest site's, for a gas that has come to equilibrium among the sites. The gas has to stay whole, with no new covalent bond, though it may bind to a metal's ion, and H₂O, NH₃, HF and H₂ to any cation. Nothing here includes pinholes, cracks, grain boundaries, pores wider than a cell or transport after a reaction, any of which can carry far more in a real film. The potential searched the windows, dropping any hop in which the gas reacts, and it alone shows that a path joins up. DFT converged those of its tops that could be the highest, and their rivals, and then relaxed to both sides of the highest. A ring is a loop of the film's bonds at that top. The gas is followed in straight lines from the top to the minima on both sides, and may cross the smallest ring well before or after the top, which counts only if that ring is still whole. A larger ring is also named if one was found around the gas at the top. A top's lowest vibration is taken for the one along the path, and is left out. The gas's vibrations are harmonic, with the film held. One whose force constant is negative or under 0.05 eV/Å² is listed as soft, and is raised to that wherever it's used. The film's strain energy is that of its atoms as they stand, with the gas taken away, minus the relaxed film's. Two of the film's atoms count as bonded up to 0.33 Å beyond their covalent radii's sum, but not a metal to a metal, Si or Ge, nor two cations that only share an edge. A bond is listed as broken or made only if their distance also changes by more than 0.5 Å.", "cells_with_a_value": 5, "median_barrier_to_permeation_eV": {"r²SCAN+rVV10": 4.78, "rev-vdW-DF2": 4.63, "PBE0-D3(BJ)": 4.28, "r²SCAN": 5.23}, "methods_with_dispersion_agree_on_that": {"on_the_sign": true, "spread_eV": 0.5, "as_a_percent_of_r²SCAN+rVV10's": 10}, "median_barrier_to_diffusion_eV": {"r²SCAN+rVV10": 4.93, "rev-vdW-DF2": 4.74, "PBE0-D3(BJ)": 4.43, "r²SCAN": 4.89}, "r²SCAN+rVV10's_medians_with_the_gas's_zero-point_energy_eV": {"permeation": 4.8, "diffusion": 4.93}, "rough_permeability": {"about": "By transition-state theory at each cell's highest top alone: (kT/h) × (q_top/q_gas) × exp(−E/kT) × L²/(3V) ÷ RT. E is the barrier to permeation with no zero-point energy, L the path's repeat and V the cell's volume. q_top is the partition function of the gas's vibrations there, less the lowest, and q_gas the free ideal gas's in a unit volume, both from the bottoms of their wells. Every method takes r²SCAN+rVV10's vibrations. For a dilute gas, the flux through a film is this times the difference in pressure, divided by the thickness. It leaves out other paths and tops, tunnelling, the film's own motion and any change in the film on heating. It's therefore uncertain by a power of ten at best, and by many where the barrier is high, the film is cold or the cells differ.", "median_log10_of_mol_per_m_s_Pa": {"25 °C": {"r²SCAN+rVV10": -95.5, "rev-vdW-DF2": -92.8, "PBE0-D3(BJ)": -86.9, "r²SCAN": -103.0}, "200 °C": {"r²SCAN+rVV10": -65.5, "rev-vdW-DF2": -63.8, "PBE0-D3(BJ)": -60.1, "r²SCAN": -70.2}, "400 °C": {"r²SCAN+rVV10": -50.3, "rev-vdW-DF2": -49.1, "PBE0-D3(BJ)": -46.5, "r²SCAN": -53.6}}, "r²SCAN+rVV10's_in_each_cell": {"25 °C": [-124.8, -88.2, -95.5, -143.5, -72.5], "200 °C": [-84.1, -61.1, -65.5, -95.9, -51.2], "400 °C": [-63.5, -47.3, -50.3, -71.8, -40.3]}}, "by_cell": {"cell 1": {"search": "The potential tried 64 windows and relaxed 46 hops among 43 sites, in 29,915 force calls. The path repeats after 11.0 Å. DFT was run at 2 of its 9 tops, and at 0 of rival paths.", "highest_top": {"energy_above_the_free_gas_eV": {"r²SCAN+rVV10": 6.48, "rev-vdW-DF2": 5.97, "PBE0-D3(BJ)": 6.24, "r²SCAN": 6.99}, "r²SCAN+rVV10": {"it_is": "a converged saddle", "zero-point_energy_above_the_free_gas's_eV": 0.02, "gas's_wavenumbers_per_cm": [150, 220], "nearest_contacts_Å": "Xe···B 2.44, Xe···N 2.64, Xe···B 2.74, Xe···N 2.77, Xe···N 2.77, Xe···B 2.83", "gas's_Bader_charge": 0.1, "from_its_centre_to_the_untouched_film's_nearest_atom_Å": 1.55, "film's_largest_move_Å": "N 1.22", "film's_strain_energy_eV": 3.0, "film's_bonds_changed": {"made": {"B–N": 1}}, "film's_atoms_within_4_Å_of_that_centre": "B -1.34 2.02 -0.30; N 0.46 -2.52 0.67; B -1.03 1.38 2.14; N -0.78 2.44 1.04; N 0.35 -2.02 -1.87; B -0.06 -0.88 -2.69; N 0.72 0.42 -2.71; N -0.03 0.60 2.88; B -0.16 -2.88 -0.77; N -2.64 1.41 -0.15; B 0.57 2.80 0.97; B 1.90 -2.27 0.71; N -0.89 2.41 -1.76; B 1.77 -1.98 -1.64; B 1.30 1.17 2.68; B -0.28 1.59 -2.86; B 2.13 0.30 -2.49; N 1.21 3.15 -0.28; N 3.03 1.61 0.23; B -0.23 -2.86 1.91; N -2.43 1.10 2.33; B -3.23 1.09 1.13; N 2.42 -2.65 -0.57; N 2.57 0.55 2.51; N 1.32 2.58 2.27; B -0.10 -0.70 3.64; N 2.63 -1.09 -2.45; N 2.87 -1.90 1.77; N -0.21 -2.16 3.23; N -1.02 -0.74 -3.71; B 2.56 3.03 0.24"}}, "barrier_to_diffusion_eV": {"r²SCAN+rVV10": 6.64, "rev-vdW-DF2": 6.14, "PBE0-D3(BJ)": 6.38, "r²SCAN": 6.67}, "the_step_across_that_top_in_r²SCAN+rVV10": {"gas's_move_Å": 5.0, "film's_largest_move_Å": 0.9, "smallest_ring_found_that_the_gas_passes_through": "B₇N₇", "top_above_the_minima_on_its_two_sides,_at_the_relaxations'_settings_eV": [6.14, 0.85]}}, "cell 2": {"search": "The potential tried 71 windows and relaxed 12 hops among 23 sites, in 9,576 force calls. The path repeats after 11.0 Å. DFT was run at 1 of its 3 tops, and at 0 of rival paths.", "highest_top": {"energy_above_the_free_gas_eV": {"r²SCAN+rVV10": 4.32, "rev-vdW-DF2": 4.08, "PBE0-D3(BJ)": 4.1, "r²SCAN": 4.83}, "r²SCAN+rVV10": {"it_is": "a converged saddle", "zero-point_energy_above_the_free_gas's_eV": 0.02, "gas's_wavenumbers_per_cm": [160, 200], "nearest_contacts_Å": "Xe···B 2.69, Xe···N 2.69, Xe···N 2.83, Xe···B 2.86, Xe···B 2.90, Xe···N 2.92", "gas's_Bader_charge": 0.04, "from_its_centre_to_the_untouched_film's_nearest_atom_Å": 2.3, "film's_largest_move_Å": "N 0.48", "film's_strain_energy_eV": 1.44, "film's_bonds_changed": "none", "film's_atoms_within_4_Å_of_that_centre": "B -1.68 0.81 -1.94; N 1.85 -0.56 1.88; N 1.58 -0.48 -2.29; B 1.77 -1.67 -1.50; B 1.84 0.92 2.05; N -2.85 0.17 0.64; B -2.23 -0.27 1.88; N -2.37 -0.46 -1.70; N 0.58 1.73 2.37; N -0.52 0.89 -2.85; B -2.62 1.52 0.25; B -2.93 -0.77 -0.43; N -2.23 1.88 -1.10; B 2.29 0.74 -2.02; B 2.53 -1.57 1.05; N 2.76 -1.52 -0.38; B 0.97 -1.24 2.78; B -0.34 0.79 3.08; B 0.44 -0.23 -3.16; N -1.99 -1.66 1.99; N -1.78 0.71 2.86; B 0.35 2.05 -2.91; N 0.27 -2.55 2.67; B 0.53 3.17 1.85; N 1.77 1.87 -2.74; N 1.24 -2.99 -1.93; N 3.50 0.73 -1.23; N 0.33 -0.31 3.77; N -2.74 2.43 1.38; B -1.15 -2.25 3.01; B 3.84 -0.58 -0.73; B -2.88 -2.48 1.22"}}, "barrier_to_diffusion_eV": {"r²SCAN+rVV10": 3.55, "rev-vdW-DF2": 3.29, "PBE0-D3(BJ)": 3.41, "r²SCAN": 3.54}, "the_step_across_that_top_in_r²SCAN+rVV10": {"gas's_move_Å": 5.1, "film's_largest_move_Å": 0.6, "smallest_ring_found_that_the_gas_passes_through": "B₈N₈", "top_above_the_minima_on_its_two_sides,_at_the_relaxations'_settings_eV": [1.87, 1.17]}}, "cell 3": {"search": "The potential tried 71 windows and relaxed 7 hops among 41 sites, in 7,934 force calls. The path repeats after 15.4 Å. DFT was run at 1 of its 5 tops, and at 0 of rival paths.", "highest_top": {"energy_above_the_free_gas_eV": {"r²SCAN+rVV10": 4.78, "rev-vdW-DF2": 4.63, "PBE0-D3(BJ)": 4.28, "r²SCAN": 5.23}, "r²SCAN+rVV10": {"it_is": "a converged saddle", "zero-point_energy_above_the_free_gas's_eV": 0.02, "gas's_wavenumbers_per_cm": [130, 160], "nearest_contacts_Å": "Xe···B 2.63, Xe···N 2.93, Xe···N 2.93, Xe···B 2.94, Xe···N 2.98, Xe···N 2.98", "gas's_Bader_charge": 0.05, "from_its_centre_to_the_untouched_film's_nearest_atom_Å": 1.52, "film's_largest_move_Å": "N 2.16", "film's_strain_energy_eV": 3.3, "part_of_that_which_stays_once_the_film_is_relaxed_without_the_gas_eV": 0.64, "film's_bonds_changed": {"broken": {"B–N": 2}, "made": {"B–N": 4}}, "film's_atoms_within_4_Å_of_that_centre": "B -0.61 -2.52 -0.39; N 2.58 1.27 -0.56; N -0.81 2.45 1.38; B 2.25 0.64 -1.79; N -2.66 0.88 1.02; N -0.06 -2.42 -1.75; N 0.55 -2.99 0.34; B -0.43 1.75 2.54; B -2.09 2.15 0.94; B -2.30 0.14 2.21; N 2.39 -0.80 -2.11; N -1.27 0.70 3.02; N 1.44 1.04 -2.88; N -1.97 -2.79 0.05; B 2.78 -1.68 -1.06; B 2.19 2.67 -0.30; B 1.41 -0.38 -3.15; B 0.05 3.40 0.72; N 1.51 3.07 0.92; B -3.53 0.38 -0.01; B 3.56 0.43 0.10; N 3.53 -1.02 0.03; B 1.00 -3.41 -1.01; B 0.40 -3.26 1.71; B 0.43 1.98 -3.26; N -3.81 -1.04 0.05; B -3.22 -2.25 -0.56"}}, "barrier_to_diffusion_eV": {"r²SCAN+rVV10": 4.93, "rev-vdW-DF2": 4.74, "PBE0-D3(BJ)": 4.43, "r²SCAN": 4.89}, "the_step_across_that_top_in_r²SCAN+rVV10": {"gas's_move_Å": 8.1, "film's_largest_move_Å": 0.3, "smallest_ring_found_that_the_gas_passes_through": "B₉N₉", "top_above_the_minima_on_its_two_sides,_at_the_relaxations'_settings_eV": [3.86, 2.69]}}, "cell 4": {"search": "The potential tried 71 windows and relaxed 33 hops among 46 sites, in 24,352 force calls. The path repeats after 11.0 Å. DFT was run at 1 of its 5 tops, and at 0 of rival paths.", "highest_top": {"energy_above_the_free_gas_eV": {"r²SCAN+rVV10": 7.59, "rev-vdW-DF2": 6.99, "PBE0-D3(BJ)": 7.04, "r²SCAN": 8.06}, "r²SCAN+rVV10": {"it_is": "a converged saddle", "zero-point_energy_above_the_free_gas's_eV": 0.02, "gas's_wavenumbers_per_cm": [180, 200], "nearest_contacts_Å": "Xe···N 2.58, Xe···N 2.66, Xe···B 2.66, Xe···B 2.72, Xe···N 2.73, Xe···N 2.86", "gas's_Bader_charge": 0.08, "from_its_centre_to_the_untouched_film's_nearest_atom_Å": 0.94, "film's_largest_move_Å": "B 1.81", "film's_strain_energy_eV": 4.06, "part_of_that_which_stays_once_the_film_is_relaxed_without_the_gas_eV": 2.06, "film's_bonds_changed": {"broken": {"B–N": 2}, "made": {"B–N": 6}}, "film's_atoms_within_4_Å_of_that_centre": "N -2.53 0.32 -0.42; N 1.69 2.06 0.03; B 0.63 -2.54 0.50; B 0.37 2.67 0.33; N 1.90 -1.96 -0.12; N -0.90 2.68 -0.47; B -2.12 1.78 -0.79; B 1.82 -1.64 -1.58; B 2.52 -1.21 0.99; N -2.14 -1.83 0.98; B -2.93 -0.65 0.53; B 2.42 1.44 1.17; N 0.13 -2.37 1.93; B -0.43 -2.45 -1.82; B -1.24 -1.87 2.12; N -0.45 -3.21 -0.41; N 3.11 0.13 1.27; N 2.34 -0.60 -2.46; N 0.90 -2.49 -2.32; B -1.88 -2.98 0.16; N -1.43 -1.87 -2.63; B 2.63 2.42 -0.96; N 0.29 3.34 1.60; B 1.22 -2.08 2.93; B -0.73 -0.95 -3.63; N 2.41 -2.02 2.19; N -2.64 1.68 -2.33"}}, "barrier_to_diffusion_eV": {"r²SCAN+rVV10": 8.04, "rev-vdW-DF2": 7.4, "PBE0-D3(BJ)": 7.48, "r²SCAN": 8.05}, "the_step_across_that_top_in_r²SCAN+rVV10": {"gas's_move_Å": 7.0, "film's_largest_move_Å": 0.3, "smallest_ring_found_that_the_gas_passes_through": "B₇N₇", "top_above_the_minima_on_its_two_sides,_at_the_relaxations'_settings_eV": [3.62, 5.22]}}, "cell 5": {"search": "The potential tried 71 windows and relaxed 10 hops among 24 sites, in 9,483 force calls. The path repeats after 11.2 Å. DFT was run at 1 of its 3 tops, and at 0 of rival paths.", "highest_top": {"energy_above_the_free_gas_eV": {"r²SCAN+rVV10": 3.39, "rev-vdW-DF2": 3.22, "PBE0-D3(BJ)": 3.2, "r²SCAN": 3.87}, "r²SCAN+rVV10": {"it_is": "a converged saddle", "zero-point_energy_above_the_free_gas's_eV": 0.02, "gas's_wavenumbers_per_cm": [160, 180], "nearest_contacts_Å": "Xe···B 2.63, Xe···B 2.72, Xe···N 2.74, Xe···N 2.75, Xe···B 2.82, Xe···N 2.86", "gas's_Bader_charge": 0.07, "from_its_centre_to_the_untouched_film's_nearest_atom_Å": 2.44, "film's_largest_move_Å": "N 0.30", "film's_strain_energy_eV": 0.79, "film's_bonds_changed": "none", "film's_atoms_within_4_Å_of_that_centre": "B 2.51 -0.65 -0.45; B -2.47 -0.92 -0.66; N 1.75 1.10 1.80; N -0.75 0.94 2.48; B -0.95 0.04 -2.65; N -2.15 -0.23 -1.87; N 1.95 -1.74 -1.35; N -2.92 -0.22 0.56; B 0.64 1.37 2.68; N 0.05 -0.96 -2.98; N 2.84 -0.90 0.97; B 1.46 -1.04 -2.58; N 2.89 0.62 -1.14; B 2.23 1.94 -1.19; B -2.94 1.26 0.34; N -0.71 1.46 -3.01; B 2.84 0.13 2.02; N -2.46 -2.34 -0.78; B -1.02 -0.13 3.36; B -2.85 -1.14 1.72; B 1.63 -3.03 -0.79; N 2.21 2.80 -0.04; B 2.51 2.23 1.25; B -1.87 1.87 2.55; N -2.65 2.24 1.37; B 2.72 -2.26 1.41; N -3.21 1.79 -1.01; B -3.10 0.81 -2.08; N 2.01 -3.24 0.60; B 0.69 1.72 -3.42; N -2.23 -0.92 3.07; N 1.69 2.50 -2.54"}}, "barrier_to_diffusion_eV": {"r²SCAN+rVV10": 3.04, "rev-vdW-DF2": 2.84, "PBE0-D3(BJ)": 2.91, "r²SCAN": 3.04}, "the_step_across_that_top_in_r²SCAN+rVV10": {"gas's_move_Å": 6.1, "film's_largest_move_Å": 0.6, "smallest_ring_found_that_the_gas_passes_through": "B₈N₈", "top_above_the_minima_on_its_two_sides,_at_the_relaxations'_settings_eV": [1.68, 2.77]}}}, "run_times": ["r²SCAN+rVV10 relaxation and vibrations of the free gas, in VASP (1 atoms): 48 s on 16 vCPUs (AMD EPYC).", "single points in r²SCAN+rVV10, then rev-vdW-DF2, then r²SCAN, then PBE0-D3(BJ), in VASP, 16 runs (1 to 133 atoms): 169 to 2,092 s each on 16 vCPUs (AMD EPYC, Intel Xeon).", "r²SCAN+rVV10 relaxation of the film alone, in VASP, 12 runs (132 atoms): 158 to 1,165 s each on 16 vCPUs (AMD EPYC, Intel Xeon).", "the search for sites and paths with the learned potential PET-MAD-S 1.6, 5 runs (133 atoms): 1,466 to 9,474 s each on 16 vCPUs (AMD EPYC).", "r²SCAN+rVV10 relaxation of the gas at a site, in VASP, 11 runs (133 atoms): 167 to 466 s each on 16 vCPUs (AMD EPYC, Intel Xeon).", "r²SCAN+rVV10 search for the saddle at a top, in VASP, 6 runs (133 atoms): 328 to 623 s each on 16 vCPUs (AMD EPYC, Intel Xeon).", "r²SCAN+rVV10 relaxations from both sides of the highest top, in VASP, 5 runs (133 atoms): 1,107 to 2,440 s each on 16 vCPUs (AMD EPYC, Intel Xeon).", "single points in r²SCAN+rVV10, in VASP, 10 runs (132 atoms): 183 to 573 s each on 16 vCPUs (AMD EPYC, Intel Xeon).", "r²SCAN+rVV10 vibrations of the gas in the held film, in VASP, 10 runs (133 atoms): 324 to 538 s each on 16 vCPUs (AMD EPYC, Intel Xeon)."]}